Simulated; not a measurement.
{"formula": "KLi2Bi", "space_group": "Pmmn", "property": "band gap", "method": {"name": "HSE06, without phonons or spin–orbit coupling, but for the values that name the coupling", "program": "dft", "known_error": "In our tests on 56 compounds of Tl, Pb or Bi, HSE06 without spin–orbit coupling missed the measured gap by 0.5 eV on average, and was usually too wide."}, "notes": ["The change that spin–orbit coupling makes to the gap is from HSE06 made self-consistent with it.", "In our tests on 16 gaps under 4 eV, HSE06 with the coupling was 0.2 eV narrower than measured on average, and it can be 1 eV narrower in an ionic crystal.", "The remaining notes are on the crystal's structure and ground state.", "The ground state's two gaps alone don't show whether spin–orbit coupling has inverted the bands."], "caution": "Some of these results are doubtful; see the notes after them.", "values": {"band_gap_eV": 0.83, "gap_type": "direct", "valence_top_at": "Γ", "conduction_bottom_at": "Γ", "least_direct_gap_eV": 0.83, "band_gap_with_spin_orbit_eV": 0.5, "least_direct_gap_with_spin_orbit_eV": 0.5}, "structure": {"origin_choice": 2, "cell": {"a": 4.858, "b": 7.163, "c": 6.544}, "sites": [["K", "2a", 0.25, 0.25, 0.1118], ["Li", "4e", 0.25, 0.0506, 0.6044], ["Bi", "2b", 0.25, 0.75, 0.3178]], "relaxed_in": "r²SCAN+rVV10", "starting_structure": "a calculated one, made by putting other elements into a structure from the Materials Project or the Crystallography Open Database and relaxing it with the learned potential PET-OMat"}, "ground_state": {"method": "r²SCAN+rVV10", "program": "dft", "energy_above_hull_meV_per_atom": 0, "band_gap_eV": 0.75, "band_gap_with_spin_orbit_eV": 0.48, "magnetic_order": "none"}, "notes_on_the_results": {"notes": ["In so narrow a gap the coupling may have inverted the bands, which this calculation doesn't check.", "The remaining notes are on the crystal's structure and ground state.", "Learned potentials relaxed some other structures of this formula and put them higher, and DFT didn't calculate them, so one may still be lower."]}, "run_times": {"this_property": ["HSE06 single point (8 atoms, 64 k-points): 11 s on 16 vCPUs (Intel Xeon).", "HSE06 single point with band energies, 2 runs (8 atoms, bands at 2 k-points): 9 s (36 k-points) and 12 s (54 k-points) on 16 vCPUs (Intel Xeon).", "HSE06+SOC single point (8 atoms, 54 k-points): 56 s on 16 vCPUs (Intel Xeon).", "Together these used 23 vCPU-minutes."]}}